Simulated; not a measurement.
{"formula": "MnPt3O6", "space_group": "Cmmm", "property": "refractive index and optical absorption", "method": {"name": "r²SCAN+U by independent particles, moved to HSE06's gap, without excitons, local fields, phonons or spin–orbit coupling", "program": "dft", "known_error": "We have no test on magnets, and in our tests on 54 other crystals with direct gaps over 1.2 eV, it missed the refractive index measured below the gap by 3% on average."}, "notes": ["Spin–orbit coupling, which is left out, narrows the band gap by an estimated 0.05 eV, and may move the onsets by as much.", "HSE06 can hold up moments and open a false gap in a compound that is really a metal, as many with one d electron or a mixed valence are.", "The onsets share the error of HSE06's gap. In our tests on 44 magnetic insulators of 3d metals, HSE06 missed the measured gap, mostly an edge of absorption, by 0.7 eV on average, and was usually too wide.", "The remaining notes are on the crystal's structure and ground state.", "In our tests on oxides of divalent Mn or Ni, the gap in r²SCAN with a U was mostly too narrow, by up to 1.8 eV.", "r²SCAN+U can choose the wrong magnetic order, or give one to a crystal that really has none."], "caution": "Some of these results are doubtful; see the notes after them.", "structure": {"cell": {"a": 7.153, "b": 10.042, "c": 3.185}, "sites": [["Mn", "2a", 0, 0, 0], ["Pt", "2b", 0.5, 0, 0], ["Pt", "4f", 0.25, 0.25, 0.5], ["O", "4j", 0, 0.1534, 0.5], ["O", "8p", 0.2102, 0.372, 0]], "relaxed_in": "r²SCAN+U (U = 1.7 eV on Mn)", "starting_structure": "a calculated one from the Materials Project"}, "values": {"refractive_index_at_long_wavelengths": 3.06, "electronic_permittivity": 9.39, "refractive_index_at_589_nm": 3.09, "refractive_index_at_589_nm_by_polarisation": {"along a": 3.23, "along b": 3.36, "along c": 2.67}, "birefringence_at_long_wavelengths": 0.439, "birefringence_at_589_nm": 0.688, "abbe_number": null, "onset_of_direct_absorption_at_1_per_μm_eV": 1.46, "onset_above_band_gap_eV": 0.2, "onset_of_direct_absorption_at_10_per_μm_eV": 1.72, "direct_absorption_at_589_nm_per_μm": 8.1, "efficiency_of_an_ideal_solar_cell_0.5_μm_thick_by_direct_absorption_percent": 27.9}, "ground_state": {"method": "r²SCAN+U", "program": "dft", "energy_above_hull_meV_per_atom": 0, "magnetic_order": "antiferromagnetic"}, "notes_on_the_results": {"notes": ["Every transition is moved up by 0.79 eV, which makes the least direct gap 1.29 eV, as in HSE06. The band gap in HSE06 is 1.26 eV, and without phonons nothing is absorbed between the two.", "The transition across r²SCAN+U's least direct gap is forbidden or nearly so: its Kane energy 2|p|²/m is under 0.01 eV. No transition at that point up to 3.0 eV higher has a mean Kane energy of 1 eV.", "Some polarisation reaches 1 per μm at 1.43 eV, and each has done so by 1.72 eV. But they don't all reach it at once until 2.39 eV. By axis, it is first reached at 1.48 eV along a, 1.71 eV along b and 1.43 eV along c.", "Up to 8 eV, the mean ε₂, smoothed, has peaks of 4.9 at 1.8 eV, 6.6 at 2.7 eV, 10 at 3.4 eV and 6.7 at 6.6 eV.", "Light of 589 nm lies above the direct gap, so the index there is the real part of a complex one, which we haven't tested and which can change fast with the wavelength. The mean index rises by 0.6695 from 656 to 486 nm, for an Abbe number of 3.1, which doesn't count, since the crystal absorbs at or near those wavelengths.", "The mean indices, the absorption, its onsets and the efficiency are from n and k averaged over the three principal polarisations, whose permittivities are the eigenvalues of the complex tensor. The electronic permittivity is the mean of those eigenvalues in the static limit, and so needn't be the mean index squared. At 589 nm the three polarisations have indices of 2.67, 3.23 and 3.36, and coefficients 4πk/λ of 23, 0.59 and 1.3 per μm. Where the polarisations differ much, a real film or powder can be far from their mean, depending on its grains' size and orientation.", "Sunlight (AM1.5G) offers 37.0 mA/cm² above the band gap of 1.26 eV, of which a film 500 nm thick on a mirror, with no reflection at its front, absorbs 31.4. With only the radiative loss of a perfect absorber with that gap, a film's efficiency would be 27.9%. That is as uncertain as the absorption near the edge.", "The shift exceeds the gap that it corrects, so the strength of the absorption near the edge is uncertain. Where that absorption is strong, the index is uncertain too, even at long wavelengths. In a magnet one shift for all transitions is crude, and those within an ion's own shell, which colour many such crystals, are missing. If p, d or f levels of Pt form a band edge, spin–orbit coupling mixes them, which can brighten a weak or forbidden transition, though not one that parity forbids, and can shrink the spread between polarisations."]}, "run_times": {"this_property": ["HSE06 single point with band energies, 2 runs (20 atoms, 36 k-points, spin-polarised): 52 s (bands at 1 k-point) and 61 s (bands at 3 k-points) on 16 vCPUs (AMD EPYC).", "r²SCAN+U single point with independent-particle optics, 2 runs (20 atoms, 180 k-points, spin-polarised): 20 s (1 k-point for the optics, 63 empty bands) and 12 min (93 empty bands) on 16 vCPUs (AMD EPYC).", "Together these used 3.8 vCPU-hours."]}}